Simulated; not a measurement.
{"formula": "CaMg15In4", "space_group": "P4/mmm", "property": "plasma frequency and Fermi velocity", "method": {"name": "r²SCAN", "program": "The DFT code and BoltzTraP2 26.3.1", "known_error": "In our tests on 28 metals, its plasma frequencies missed the measured ones by 13% in the median and were mostly too high, most of all in the magnets Fe and FeSn, at 1.7 and 2.6 times the measured."}, "notes": ["BoltzTraP2 interpolated the bands from 2079 irreducible k-points. The sums over the Fermi surface are at 300 K, without spin–orbit coupling. The plasma frequency is Drude's, unscreened. All electrons are taken to have one mean free path λ, which isn't calculated. Correlations that make electrons heavier are left out."], "structure": {"cell": {"a": 4.553, "c": 22.287}, "sites": [["Ca", "1a", 0, 0, 0], ["Mg", "1c", 0.5, 0.5, 0], ["Mg", "2e", 0, 0.5, 0.5], ["Mg", "2h", 0.5, 0.5, 0.2093], ["Mg", "2h", 0.5, 0.5, 0.4024], ["Mg", "4i", 0, 0.5, 0.1112], ["Mg", "4i", 0, 0.5, 0.3049], ["In", "2g", 0, 0, 0.2055], ["In", "2g", 0, 0, 0.4022]], "relaxed_in": "r²SCAN", "starting_structure": "a calculated one from the Alexandria database"}, "values": {"plasma_frequency_eV": 5.48, "rms_fermi_velocity_1e5_m_per_s": 7.71, "resistivity_times_mean_free_path_1e-16_ohm_m2": 13.4, "lowest_plasma_frequency_eV": 4.57, "highest_plasma_frequency_eV": 5.88, "resistivity_times_mean_free_path_along_best_axis_1e-16_ohm_m2": 12.0, "resistivity_times_mean_free_path_along_worst_axis_1e-16_ohm_m2": 17.6}, "ground_state": {"method": "r²SCAN", "program": "dft", "energy_above_hull_meV_per_atom": 47, "magnetic_order": "none"}, "notes_on_the_results": {"notes": ["The plasma frequency is 5.88 eV in the ab plane and 4.57 along c, with a root mean square of 5.48. On their own k-mesh, these sums have 0.45 states per eV and atom at the Fermi level.", "The resistivity times λ is 12.0 × 10⁻¹⁶ Ω m² in the ab plane and 17.6 along c, with a harmonic mean of 13.4."]}, "run_times": {"this_property": ["r²SCAN single point with band energies, 12 runs (20 atoms, 98 k-points): from 16 s (bands at 30 k-points) to 2.2 min (bands at 1,039 k-points) on 16 vCPUs, summing to 14 min.", "BoltzTraP2, band interpolation and Boltzmann transport, 6 runs (20 atoms): from 5 s (13 bands, 30 irreducible k-points) to 29 s (17 bands, 2,079 irreducible k-points) on 4 vCPUs (AMD EPYC), summing to 72 s.", "Together these used 3.8 vCPU-hours."]}}